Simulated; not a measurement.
{"formula": "VRuAs", "space_group": "F-43m", "property": "point defect", "of": {"defect": "O on As's site"}, "method": {"name": "HSE06 supercell at one k-point, with the atoms held where r²SCAN left them after a search in PBEsol, and corrected for its size", "program": "VASP 6.6.1, with our DFT code for the band gap and the permittivities, and pydefect 0.10.1 for the correction"}, "notes": ["Charges from +1 to −1 were calculated, in a supercell of 48 atoms whose images lie 10.0 Å apart. There, at one mean-value k-point, away from Γ, VASP relaxed twelve defect structures with PBEsol, and then, with r²SCAN, the best at each charge that the defect held. A relaxation stops, often at its first step in the second functional, once it is predicted to gain under 4 meV more in the first or 8 meV in the second, and that gain is counted. One that runs out of steps may have up to 50 meV left. The size correction (after Kumagai and Oba) uses a static permittivity of 45.", "Only the nearest neighbours are listed, so longer bonds may be left out."], "caution": "Some of these results are doubtful; see the notes after them.", "values": {"host_band_gap_eV": 1.16}, "structure": {"cell": {"a": 5.75}, "sites": [["V", "4a", 0, 0, 0], ["Ru", "4c", 0.25, 0.25, 0.25], ["As", "4b", 0.5, 0.5, 0.5]], "relaxed_in": "r²SCAN", "starting_structure": "a calculated one from the Open Quantum Materials Database"}, "ground_state": {"method": "r²SCAN", "program": "our DFT code", "energy_above_hull_meV_per_atom": 0, "magnetic_order": "none"}, "notes_on_the_results": {"notes": ["VASP then ran HSE06 on three of the defect's structures and on the perfect cell, with the atoms held. Those are the states that were stable in r²SCAN or might become so, and the hybrid hasn't tested any other charge. The valence-band top is the perfect cell's highest level, moved by r²SCAN's step from its k-point to the true top, and the gap of 1.2 eV is HSE06's by our DFT code.", "As the Fermi level rises through the gap, the defect's charge seems to go from +1 to 0, then −1. (+1/0) isn't settled, and came out 0.14 eV above the valence-band top and 1.02 eV below the conduction-band bottom. (0/−1) isn't settled, and came out 0.67 eV above the valence-band top and 0.50 eV below the conduction-band bottom.", "Counting from the valence-band top, the study from r²SCAN's energies, in the same gap, has (+1/0) at 0.32 eV; (0/−1) at 0.52 eV.", "At a charge of +1, it has 4 Ru at 2.37 Å and 6 V at 2.88 Å, where As had 4 Ru at 2.49 Å and 6 V at 2.87 Å. At a charge of 0, with one unpaired electron and 58% of the atoms' spin on six V and one Ru, it has 3 V at 1.83 to 2.98 Å and 2 Ru at 2.13 Å, where As had 4 Ru at 2.49 Å and 6 V at 2.87 Å (of which 3 V are now 3.26 to 4.02 Å away and 2 Ru are now 3.08 to 3.34 Å away), and lies 1.1 Å off the site. At a charge of −1, it has 3 V at 1.82 to 2.97 Å and 2 Ru at 2.13 Å, where As had 4 Ru at 2.49 Å and 6 V at 2.87 Å (of which 3 V are now 3.26 to 4.06 Å away and 2 Ru are now 3.11 to 3.36 Å away), and lies 1.2 Å off the site.", "At a charge of 0 the host's own atoms have taken moments in the hybrid, which the runs without spin lack. That can make it far too stable, so these levels and energies can't be trusted.", "The remaining notes are on the crystal's structure and ground state.", "Learned potentials relaxed some other structures of this formula and put them higher, and DFT didn't calculate them, so one may still be lower.", "In r²SCAN, a gap as narrow as this crystal's is often half the real one, or less."], "on_the_method": {"known_error": "Twenty donors' levels were 0.13 eV from measured ones on average, but the eight deeper than 0.1 eV were 0.3 off and the worst 1.2."}}, "run_times": {"this_property": ["Our DFT code, r²SCAN single point (3 atoms, 6×6×6 k-mesh): 5 s on 4 vCPUs (AMD EPYC).", "Our DFT code, HSE06 single point with band energies (3 atoms, 7×7×7 k-mesh, bands at 7 k-points): 45 s on 16 vCPUs (AMD EPYC).", "Our DFT code, r²SCAN single point with band energies (3 atoms, 7×7×7 k-mesh, bands at 4 k-points): 5 s on 4 vCPUs (AMD EPYC).", "Our DFT code, r²SCAN DFPT Γ-point phonons, permittivity and Born charges with their ground state (3 atoms, 8×8×8 k-mesh, further k-points of its own for the field's response): 19 s on 4 vCPUs (AMD EPYC).", "pydefect, finite-size charge corrections, 13 runs: 2 to 3 s each on 4 vCPUs (AMD EPYC), summing to 28 s.", "Its runs, timed or not, include those on the perfect crystal, and the semilocal search for the defect's structures."]}}